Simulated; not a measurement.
{"formula": "RbMnBr3", "space_group": "P6_3cm", "property": "effective masses", "method": {"name": "r²SCAN+U+rVV10 without spin–orbit coupling or phonons, as the bare bands' conductivity masses, averaged over each edge's carriers at 300 K", "program": "The DFT code and BoltzTraP2 26.3.1"}, "notes": ["A carrier's mass is the harmonic mean over directions.", "The distance to the next band is the least at one k-point, among the states within 0.1 eV of the edge.", "Spin–orbit coupling splits a degenerate valence top, and can make the holes' density-of-states mass lighter.", "The moments are held in their order, which a real crystal may have lost at 300 K. Another order, even of nearly the same energy, can halve or double a heavy mass.", "These masses can depend strongly on the U, and with the same U two codes differed by a quarter in one of our tests. Real carriers in such a crystal may hop as small polarons, which are left out.", "The remaining notes are on the crystal's structure and ground state.", "In our tests on five chlorides and bromides, the gap in r²SCAN with a U was up to 1.5 eV too narrow.", "r²SCAN+U+rVV10 can choose the wrong magnetic order, or give one to a crystal that really has none."], "caution": "Some of these results are doubtful; see the notes after them.", "values": {"electron_mass_mₑ": 8.9, "electron_masses_by_direction_mₑ": {"in the ab plane": 6.4, "along c": 42}, "electron_density_of_states_mass_mₑ": 5.0, "effective_density_of_conduction_states_at_300_K_per_cm3": 2.8e+20, "conduction_bottom_at": "Γ", "distance_to_the_next_conduction_band_of_its_spin_eV": 0.0, "hole_mass_mₑ": 7.4, "hole_masses_by_direction_mₑ": {"in the ab plane": 5.7, "along c": 18}, "hole_density_of_states_mass_mₑ": 11, "effective_density_of_valence_states_at_300_K_per_cm3": 8.5e+20, "valence_top_at": "Γ", "distance_to_the_next_valence_band_of_its_spin_eV": 0.0}, "structure": {"cell": {"a": 12.806, "c": 6.483}, "sites": [["Rb", "6c", 0.3354, 0, 0], ["Mn", "2a", 0, 0, 0.1787], ["Mn", "4b", "1/3", "2/3", 0.2949], ["Br", "6c", 0.1668, 0, 0.4264], ["Br", "12d", 0.1673, 0.499, 0.5464]], "relaxed_in": "r²SCAN+U+rVV10 (U = 1.7 eV on Mn)", "starting_structure": "a calculated one from the Open Quantum Materials Database"}, "ground_state": {"method": "r²SCAN+U+rVV10", "program": "dft", "energy_above_hull_meV_per_atom": 0, "magnetic_order": "antiferromagnetic"}, "notes_on_the_results": {"notes": ["Two bands of one spin meet at the valence top, to within 5 meV."], "on_the_method": {"known_error": "We have no test on magnets or on bands as narrow as its electrons' and holes', whose masses depend strongly on the functional and the U, and whose real carriers often hop as small polarons."}}, "run_times": {"this_property": ["r²SCAN+U+rVV10 single point with band energies, 8 runs (30 atoms, 54 k-points, spin-polarised): from 48 s (bands at 1 k-point) to 6.0 min (bands at 160 k-points) on 16 vCPUs (AMD EPYC), summing to 34 min.", "BoltzTraP2, band interpolation and Boltzmann transport (30 atoms, 32 bands, 396 irreducible k-points): 8 s on 4 vCPUs (AMD EPYC).", "Together these used 9.2 vCPU-hours."]}}